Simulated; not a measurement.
{"formula": "Cu(BF4)2", "space_group": "C2/m", "property": "magnetic ground state among collinear orders", "method": {"name": "r²SCAN+U+rVV10 (U = 3 eV on Cu)", "program": "dft", "known_error": "It can choose the wrong order, or give one to a crystal that really has none, and on three antiferromagnets of divalent Cu in our tests, r²SCAN with a U made the strongest coupling 1.3 to 1.9 times the measured one. Its competing phases and elements may have used one too. Put on one zero, their energies agreed within 0.13 meV per atom in nine of ten, but about one magnetic run in fifty ended in another state."}, "notes": ["The moments are spins alone, and a site's is that within a sphere whose radius is about 0.4 of its atom's shortest bond.", "A label such as F3 counts that element's sites, in the structure's order.", "In our tests on five chlorides and bromides, the gap in r²SCAN with a U was up to 1.5 eV too narrow. We have tested no fluoride, whose gap may be several eV too narrow."], "caution": "Some of these results are doubtful; see the notes after them.", "values": {"magnetic_order": "ferromagnetic", "kind_of_order_is_decided_in_this_method": false, "net_moment_μB_per_formula_unit": 1.0, "magnetisation_T": 0.093, "site_moments_μB": {"Cu": 0.81, "F3": 0.04}}, "structure": {"cell": {"a": 9.059, "b": 5.769, "c": 4.824, "beta": 97.07}, "sites": [["Cu", "2a", 0, 0, 0], ["B", "4i", 0.2004, 0, 0.6726], ["F", "4i", 0.1615, 0, 0.3863], ["F", "4i", 0.3475, 0, 0.7492], ["F", "8j", 0.1262, 0.1927, 0.7941]], "relaxed_in": "r²SCAN+U+rVV10 (U = 3 eV on Cu)", "starting_structure": "a calculated one from the Alexandria database"}, "ground_state": {"method": "r²SCAN+U+rVV10", "program": "dft", "energy_above_hull_meV_per_atom": 42}, "notes_on_the_results": {"notes": ["The lowest orders that were compared lie within 1 meV per magnetic atom of each other, so in this method the crystal would order only below about 10 K, if at all, unless other pairs of spins couple more strongly.", "The crystal's relaxation moved far from the starting structure.", "The magnetic order is undecided, since the lowest states are too close to rank with confidence. One of them has opposed spins and no net moment, and the values are for another.", "This is the lowest state found from 11 collinear starts. With the full k-points, and relaxed only where that promised a gain, the best other state, in which the share of Cu–Cu pairs that are opposed is none at 4.82 Å and all at 5.37 Å, lies within 0.1 meV per Cu of it.", "The electrons with a U may settle in several states, and this is the lowest that a search found in this cell."]}}